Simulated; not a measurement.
{"formula": "Cu5Al", "space_group": "Cmmm", "property": "electric field gradients and quadrupole couplings", "method": {"name": "r²SCAN", "program": "dft", "known_error": "In our tests on 74 crystals, 83 quadrupole couplings of various elements lay typically 10% from the measured ones, and within 25% four times in five, though small ones can be far off."}, "notes": ["The gradients are for atoms at rest. Vzz is the tensor's principal value of largest size. A coupling is the size of eQVzz/h, for the isotope's tabulated quadrupole moment Q (Stone, IAEA, INDC(NDS)-0833, 2021). A site's number counts its element's sites in the structure's order."], "caution": "Some of these results are doubtful; see the notes after them.", "values": {"sites": {"Cu1": {"Vzz_1e21_V_per_m2": -2.76, "asymmetry": 0.14, "Vzz_axis": "along b", "isotope": "63Cu", "quadrupole_coupling_size_MHz": 14.7, "highest_NQR_line_MHz": 7.36}, "Cu2": {"Vzz_1e21_V_per_m2": -1.44, "asymmetry": 0.11, "Vzz_axis": "along a", "isotope": "63Cu", "quadrupole_coupling_size_MHz": 7.66, "highest_NQR_line_MHz": 3.84}, "Cu3": {"Vzz_1e21_V_per_m2": -1.61, "asymmetry": 0.05, "Vzz_axis": "along c", "isotope": "63Cu", "quadrupole_coupling_size_MHz": 8.59, "highest_NQR_line_MHz": 4.3}, "Al": {"Vzz_1e21_V_per_m2": 0.14, "asymmetry": 0.47, "isotope": "27Al", "quadrupole_coupling_size_MHz": 0.485, "highest_NQR_line_MHz": 0.14}}}, "structure": {"cell": {"a": 3.629, "b": 10.814, "c": 3.627}, "sites": [["Cu", "2a", 0, 0, 0], ["Cu", "4i", 0, 0.3313, 0], ["Cu", "4j", 0, 0.1665, 0.5], ["Al", "2c", 0.5, 0, 0.5]], "relaxed_in": "r²SCAN", "starting_structure": "a calculated one from the Alexandria database"}, "ground_state": {"method": "r²SCAN", "program": "dft", "energy_above_hull_meV_per_atom": 9, "magnetic_order": "none"}, "notes_on_the_results": {"notes": ["By Löwdin's projections, Cu1's d orbitals hold 9.75 electrons, and dxy + dx²−y² − (dxz + dyz)/2 − dz² is −0.04, with z along the axis of Vzz; Cu2's d orbitals hold 9.77 electrons, and dxy + dx²−y² − (dxz + dyz)/2 − dz² is −0.02, with z along the axis of Vzz; Cu3's d orbitals hold 9.77 electrons, and dxy + dx²−y² − (dxz + dyz)/2 − dz² is −0.02, with z along the axis of Vzz. These counts move charge from anions to cations, so they compare only between sites with like neighbours, and to about 0.03 electron. A positive imbalance makes Vzz more positive, but uneven p orbitals, which aren't counted, often outweigh it.", "At Al, a coarser mesh of k-points may change the gradient by up to a quarter, or by 0.04 × 10²¹ V/m² where it is small.", "The remaining notes are on the crystal's structure and ground state.", "The crystal lies 9 meV per atom above another structure of this formula, one from Alexandria in space group P-62m."]}, "run_times": {"this_property": ["r²SCAN single point with electric field gradients (6 atoms, 5,616 k-points): 29 s on 16 vCPUs (Intel Xeon).", "r²SCAN single point with electric field gradients (6 atoms, 2,700 k-points): 32 s on 4 vCPUs (Intel Xeon).", "r²SCAN single point (6 atoms, 1,200 k-points): 37 s on 4 vCPUs (Intel Xeon).", "Together these used 12 vCPU-minutes."]}}